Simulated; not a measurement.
{"series": "The residual resistivity of Al (fcc) with S on sites of Al", "what_changes": "their number", "about": "These values are gathered from the members' own records, and the series may have further members that aren't given here. A pair of members is compared in the methods that have both. The methods disagree on it if two put it in opposite orders, each by more than any stated margin, and it's otherwise too close to tell if one is within that margin. Signs are counted likewise. A percentage is null where the mean size is within the margin. Agreement between methods doesn't show that they're right.", "quantities": [{"quantity": "the residual resistivity, in µΩ·cm", "methods_and_checks": ["The Kubo–Greenwood formula on plane-wave DFT in VASP, with our own extrapolation from an added scattering rate η to none, in three random supercells of about 200 sites, with their atoms at rest after relaxations by a learned potential and then PBEsol. The cells' scatter leaves a value unsure by several per cent or more, in all the methods alike, so close members' order is unsure. We didn't calculate whether a crystal would hold so much disorder. We compared about 680 of our results with about 3 defects for each 100 sites, in PBEsol, with the dilute limit by another method and program, which they needn't match exactly. In hosts with ample carriers, about 530 defects with no spin gave a median of 0.99 times that limit, with four fifths between 0.78 and 1.22 times, and all between 0.3 and 2.5. Another 70 weak scatterers, whose limit is under 5 µΩ·cm, gave 0.8 to 2.3 times, and 34 that were run with spin 0.2 to 1.9. In semimetals and other hosts with few carriers, 46 gave 0.1 to 3.3 times. That leaves out the cases that we call unresolved and ten whose guests lay in another place, and no larger amount was compared. The functionals share these errors, so their spread is no bound on them. This method narrowly passed its lab check on crystals. r²SCAN (or PBEsol, for three with moments) was off by a factor of 1.32 on average, where our limit for passing is 1.35, against the measured residual resistivities of 21 crystals with 2 to 26% of vacancies or solutes. It gave 0.6 to 1.3 times the measured value, but 3.5 times for one nitride whose perfect crystal is unstable. It put in the right order all ten pairs that differ only in amount, and whose measured values differ by over 20%. None had interstitials or exchanged atoms, and none was of NiAl, TiN, Ru, Mo, Rh or Ir."], "members": [{"member": "2.9 for each 100 of all its sites", "note": "In the relaxation up to 7 of a cell's atoms on sites moved by over 0.6 Å, so many of its defects may have changed their form, and the name says only how they began.", "r²SCAN": 12.3, "PBEsol": 11.0, "LDA": 10.7}, {"member": "5.8 for each 100 of all its sites", "note": "In the relaxation up to 15 of a cell's atoms on sites moved by over 0.6 Å, so many of its defects may have changed their form, and the name says only how they began.", "r²SCAN": 24.6, "PBEsol": 22.2, "LDA": 21.7}, {"member": "12.0 for each 100 of all its sites", "note": "In the relaxation up to 24% of a cell's atoms on sites moved by over 0.6 Å, so the lattice has partly rebuilt itself, and the name says only how it began. A cell changed its shape by 4%, which a film's surroundings might not allow.", "r²SCAN": 54.1, "PBEsol": 49.3, "LDA": 48.9}], "agreement": {"margin": 2.0, "all methods": {"on_each_member's_sign": {"agree": 3, "disagree": 0}, "on_each_pair's_order": {"agree": 3, "disagree": 0}}, "PBEsol against r²SCAN": {"on_each_member's_sign": {"agree": 3, "disagree": 0}, "on_each_pair's_order": {"agree": 3, "disagree": 0}, "mean_difference": -2.83, "mean_absolute_difference_as_percent_of_the_mean_size": 9.3, "mean_absolute_difference_in_changes_between_members_as_percent_of_their_mean_size": 8.4}, "LDA against r²SCAN": {"on_each_member's_sign": {"agree": 3, "disagree": 0}, "on_each_pair's_order": {"agree": 3, "disagree": 0}, "mean_difference": -3.23, "mean_absolute_difference_as_percent_of_the_mean_size": 10.7, "mean_absolute_difference_in_changes_between_members_as_percent_of_their_mean_size": 8.6}}}]}